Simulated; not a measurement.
{"formula": "Mg5Zr3", "space_group": "P4/mmm", "property": "plasma frequency and Fermi velocity", "method": {"name": "r²SCAN", "program": "The DFT code and BoltzTraP2 26.3.1", "known_error": "In our tests on 28 metals, its plasma frequencies missed the measured ones by 13% in the median and were mostly too high, most of all in the magnets Fe and FeSn, at 1.7 and 2.6 times the measured."}, "notes": ["BoltzTraP2 interpolated the bands from 720 irreducible k-points. The sums over the Fermi surface are at 300 K, without spin–orbit coupling. The plasma frequency is Drude's, unscreened. All electrons are taken to have one mean free path λ, which isn't calculated. Correlations that make electrons heavier are left out."], "structure": {"cell": {"a": 3.209, "c": 17.62}, "sites": [["Mg", "1a", 0, 0, 0], ["Mg", "2g", 0, 0, 0.2427], ["Mg", "2h", 0.5, 0.5, 0.1206], ["Zr", "1b", 0, 0, 0.5], ["Zr", "2h", 0.5, 0.5, 0.3732]], "relaxed_in": "r²SCAN", "starting_structure": "a calculated one from the Alexandria database"}, "values": {"plasma_frequency_eV": 3.7, "rms_fermi_velocity_1e5_m_per_s": 5.06, "resistivity_times_mean_free_path_1e-16_ohm_m2": 20.9, "lowest_plasma_frequency_eV": 2.69, "highest_plasma_frequency_eV": 4.12, "resistivity_times_mean_free_path_along_best_axis_1e-16_ohm_m2": 16.9, "resistivity_times_mean_free_path_along_worst_axis_1e-16_ohm_m2": 39.9}, "ground_state": {"method": "r²SCAN", "program": "dft", "energy_above_hull_meV_per_atom": 19, "magnetic_order": "none"}, "notes_on_the_results": {"notes": ["The plasma frequency is 4.12 eV in the ab plane and 2.69 along c, with a root mean square of 3.70. On their own k-mesh, these sums have 0.46 states per eV and atom at the Fermi level.", "The resistivity times λ is 16.9 × 10⁻¹⁶ Ω m² in the ab plane and 39.9 along c, with a harmonic mean of 20.9."]}, "run_times": {"this_property": ["r²SCAN single point with band energies (8 atoms, 288 k-points, bands at 57 k-points): 20 s on 4 vCPUs (AMD EPYC).", "r²SCAN single point with band energies, 6 runs (8 atoms, 288 k-points): from 9 s (bands at 132 k-points) to 22 s (bands at 720 k-points) on 16 vCPUs (AMD EPYC), summing to 78 s.", "BoltzTraP2, band interpolation and Boltzmann transport, 4 runs (8 atoms, 8 bands): from 4 s (57 irreducible k-points) to 9 s (720 irreducible k-points) on 4 vCPUs (AMD EPYC), summing to 26 s.", "Together these used 24 vCPU-minutes."]}}